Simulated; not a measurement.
{"formula": "Y2RuIr3Ge4", "space_group": "P-4m2", "property": "electric field gradients and quadrupole couplings", "method": {"name": "r²SCAN", "program": "dft", "known_error": "These runs use's own PAW data, which differ from the ground state's."}, "notes": ["The gradients are for atoms at rest. Vzz is the tensor's principal value of largest size. A coupling is the size of eQVzz/h, for the isotope's tabulated quadrupole moment Q (Stone, IAEA, INDC(NDS)-0833, 2021). A site's number counts its element's sites in the structure's order.", "Spin–orbit coupling is left out, which can move the gradients at and beside Ir. In our tests it moved some heavy elements' by next to nothing, and Bi's in Bi₂Se₃ by over half."], "caution": "Some of these results are doubtful; see the notes after them.", "structure": {"cell": {"a": 4.247, "c": 9.834}, "sites": [["Y", "2g", 0, 0.5, 0.2489], ["Ru", "1a", 0, 0, 0], ["Ir", "1b", 0.5, 0.5, 0], ["Ir", "2g", 0, 0.5, 0.6278], ["Ge", "1c", 0.5, 0.5, 0.5], ["Ge", "1d", 0, 0, 0.5], ["Ge", "2g", 0, 0.5, 0.8736]], "relaxed_in": "r²SCAN", "starting_structure": "a calculated one from the Alexandria database"}, "values": {"sites": {"Y": {"Vzz_1e21_V_per_m2": 1.48, "asymmetry": 0.04}, "Ru": {"Vzz_1e21_V_per_m2": 5.73, "asymmetry": 0.0, "isotope": "101Ru", "quadrupole_coupling_size_MHz": 63.7, "highest_NQR_line_MHz": 19.1}, "Ir1": {"Vzz_1e21_V_per_m2": 22.8, "asymmetry": 0.0, "Vzz_axis": "along c", "isotope": "191Ir", "quadrupole_coupling_size_MHz": 450, "highest_NQR_line_MHz": 225}, "Ir2": {"Vzz_1e21_V_per_m2": -4.11, "asymmetry": 0.33, "Vzz_axis": "along c (towards a neighbouring Ge)", "isotope": "191Ir", "quadrupole_coupling_size_MHz": 81.2, "highest_NQR_line_MHz": 41.3}, "Ge1": {"Vzz_1e21_V_per_m2": -3.41, "asymmetry": 0.0, "isotope": "73Ge", "quadrupole_coupling_size_MHz": 16.2, "highest_NQR_line_MHz": 2.69}, "Ge2": {"Vzz_1e21_V_per_m2": -3.46, "asymmetry": 0.0, "isotope": "73Ge", "quadrupole_coupling_size_MHz": 16.4, "highest_NQR_line_MHz": 2.73}, "Ge3": {"Vzz_1e21_V_per_m2": -3.87, "asymmetry": 0.4, "isotope": "73Ge", "quadrupole_coupling_size_MHz": 18.3, "highest_NQR_line_MHz": 3.02}}}, "ground_state": {"method": "r²SCAN", "program": "dft", "energy_above_hull_meV_per_atom": 35, "magnetic_order": "none"}, "notes_on_the_results": {"notes": ["By Löwdin's projections in the DFT code, Ir1's d orbitals hold 8.12 electrons, and dxy + dx²−y² − (dxz + dyz)/2 − dz² is −0.18, with z along the axis of Vzz; Ir2's d orbitals hold 8.16 electrons, and dxy + dx²−y² − (dxz + dyz)/2 − dz² is −0.04, with z along the axis of Vzz. These counts move charge from anions to cations, so they compare only between sites with like neighbours, and to about 0.03 electron. A positive imbalance makes Vzz more positive, but uneven p orbitals, which aren't counted, often outweigh it.", "The gradient at Ir1 and Ir2 is less sure than the known error says.", "At Y, Ru, Ge1, Ge2 and Ge3, a coarser mesh of k-points may change the gradient by up to a quarter, or by 0.04 × 10²¹ V/m² where it is small."]}, "run_times": {"this_property": ["r²SCAN single point with electric field gradients (10 atoms, 2,250 k-points): 1.9 min on 4 vCPUs (Intel Xeon).", "r²SCAN single point with electric field gradients on a coarser k-mesh as a check (10 atoms, 1,024 k-points): 53 s on 4 vCPUs (Intel Xeon).", "r²SCAN single point (10 atoms, 486 k-points): 36 s on 4 vCPUs (AMD EPYC).", "Together these used 13 vCPU-minutes."]}}